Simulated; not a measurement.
{"material": "Ti₅Si₃ on AlN(0001)", "family": "contacts to nitride semiconductors", "design": {"semiconductor": "AlN", "face": "(0001)", "contact": "Ti5Si3"}, "name": "Ti₅Si₃ on AlN(0001)", "semiconductor": "AlN", "semiconductor_face": "(0001)", "contact": "Ti5Si3", "contact_structure": "Mn₅Si₃ type", "contact_space_group": "P6_3/mcm", "spin": "none, so any magnetic order is left out", "terminating_element": null, "segregated_element": null, "method": "Periodic cells of alternating semiconductor and contact, each with two interfaces and its own orientation of the contact, which takes the strain. The learned potential PET-MAD chose each cell's endings and arrangement. Our DFT code then relaxed all but the semiconductor's middle in r²SCAN (PAW, 480 eV). A barrier joins r²SCAN's Fermi level to the bulk's HSE06 band edges through the electrostatic potential in that middle, with spin–orbit coupling in the valence edge. It is the named face's, and the interface energy is the mean of that face's and the opposite one's. The interface energy is against the bulk semiconductor and the strained contact, whose strain energy is the learned potential's, at the chemical potentials given, and against the pure element for any added atoms. A relaxation has settled once its forces are under 0.12 eV/Å and the next step promises under 0.03 eV, or once they are under 0.35 eV/Å and two steps have gained under 0.03 eV.", "check_against_measurements": {"summary": "This method failed its comparison with measurements on such contacts. Against published electron barriers of 13 contacts on GaN and AlN, it was 1.16 eV off (root mean square), though studies of n-type and p-type layers differ by more than that among themselves. Within one study, the difference between two contacts was 1.00 eV off, which is worse than the 0.42 eV of predicting none. AlGaN₂, BN, most compounds and interface energies are unchecked. That comparison came before the search was made to favour stoichiometric faces, and a rerun of most of its cases was still worse than predicting none. The calculated gaps of GaN and AlN are 3.15 and 5.61 eV, against a measured 3.43 (Liu et al., MRS Proceedings) and 6.02 (Physical Review B 82, 075208, 2010). So these values are this method's, and aren't known to be a real contact's.", "properties": {}}, "notes": ["on this polar face the barrier is rough, as the potential's slope in the semiconductor's middle is followed in a straight line to the face", "every interface is clean and at 0 K; the search lets the outer 3 to 4 Å of each crystal mix, which for a reactive metal can take up most or all of the contact, as that may be only 11 Å thick", "the search is short and can miss the lowest arrangement, and the barriers have no image lowering or band bending", "the k-mesh is shifted to leave out the zone's centre, so states at a band's very edge aren't sampled; a negative barrier means that the Fermi level lies in the band, and its size is rough", "VASP supplied the band edges' small steps from the k-mesh to the true extrema, and the spin–orbit shift", "the search could add or remove outer atoms, so the element that meets the contact needn't be the one that usually ends this face"], "caution": "Some of these results are doubtful; see the notes after them.", "electron_barrier_eV": 1.98, "hole_barrier_eV": 3.63, "hse06_band_gap_eV": 5.61, "interface_energy_J_per_m2": 1.18, "values_are": "means over the cells", "cells_without_a_result": 0, "barrier_standard_error_eV": 0.27, "barrier_standard_error_is": "from the 0.27 eV by which such a contact's cells usually scatter", "chemical_potentials_against_the_elements_eV": {"Al": -1.63, "N": -1.63, "Ti": -0.65, "Si": -1.08}, "cells": [{"contact_face": "(11-20)", "contact_strains_percent": [5.3, -3.7], "area_angstrom2": 66.8, "formula": "Al64N73Si20Ti39", "electron_barrier_eV": 1.98, "hole_barrier_eV": 3.63, "interface_energy_J_per_m2": 1.18, "rough_electron_barrier_at_the_opposite_face_eV": 2.51, "k_mesh": [6, 2, 1], "largest_force_eV_per_angstrom": 0.012, "relaxation_settled": true, "thickest_mixed_layer_angstrom": 1.6, "contact_atoms": 59, "contact_atoms_over_3.6_angstrom_from_the_semiconductors": 29, "structure_from_the_learned_potential": {"lattice_angstrom": [[0.0, 5.38, 0.0], [-12.424, 0.0, 0.0], [3.069, 0.625, 34.704]], "species": ["Si", "Si", "Ti", "Ti", "Si", "Si", "Ti", "Ti", "Si", "N", "N", "Ti", "Ti", "Ti", "Ti", "Si", "Ti", "Ti", "N", "N", "N", "N", "N", "N", "N", "N", "Al", "Al", "Al", "Al", "Al", "Al", "Al", "Al", "N", "N", "N", "N", "N", "N", "N", "N", "Al", "Al", "Al", "Al", "Al", "Al", "Al", "Al", "N", "N", "N", "N", "N", "N", "N", "N", "Al", "Al", "Al", "Al", "Al", "Al", "Al", "Al", "N", "N", "N", "N", "N", "N", "N", "N", "Al", "Al", "Al", "Al", "Al", "Al", "Al", "Al", "N", "N", "N", "N", "N", "N", "N", "N", "Al", "Al", "Al", "Al", "Al", "Al", "Al", "Al", "N", "N", "N", "N", "N", "N", "N", "N", "Al", "Al", "Al", "Al", "Al", "Al", "Al", "Al", "N", "N", "N", "N", "N", "N", "N", "N", "Al", "Al", "Al", "Al", "Al", "Al", "Al", "Al", "N", "N", "N", "N", "N", "N", "N", "N", "Al", "Al", "Al", "Al", "Al", "Al", "Al", "Al", "N", "N", "Ti", "N", "N", "N", "N", "Si", "Ti", "Ti", "Ti", "Ti", "Ti", "Ti", "N", "Si", "Ti", "Ti", "Si", "Si", "Ti", "Ti", "Si", "Si", "Ti", "Ti", "Si", "Ti", "Ti", "Ti", "Ti", "Si", "Ti", "Ti", "Si", "Si", "Ti", "Ti", "Si", "Si", "Ti", "Ti", "Si", "Ti", "Ti", "Ti", "Ti", "Si", "Ti", "Ti"], "cartesian_positions_angstrom": [[-8.395, 1.276, -14.697], [-0.934, 1.286, -14.696], [-4.663, 4.029, -14.433], [-10.876, 1.307, -14.249], [-7.242, 4.26, -14.065], [-2.084, 4.256, -14.067], [-6.028, 1.287, -13.441], [-3.298, 1.285, -13.438], [-10.879, 3.965, -13.302], [-4.665, 2.66, -12.868], [-4.663, 5.283, -12.737], [-8.457, 2.748, -12.424], [-0.868, 2.75, -12.421], [-8.962, 0.09, -12.335], [-0.369, 0.094, -12.333], [-10.873, 2.082, -11.872], [-3.382, 3.924, -11.855], [-5.944, 3.927, -11.854], [-1.578, 2.723, -10.42], [-7.739, 2.725, -10.425], [-9.291, 5.371, -10.299], [-0.026, 5.369, -10.299], [-3.109, 5.317, -10.236], [-6.207, 5.317, -10.233], [-4.658, 2.84, -10.247], [-10.87, 2.618, -10.164], [-3.133, 1.765, -9.755], [-6.185, 1.766, -9.756], [-10.871, 4.492, -9.722], [-0.075, 1.766, -9.645], [-9.242, 1.768, -9.645], [-7.765, 4.481, -9.633], [-1.553, 4.48, -9.632], [-4.658, 4.555, -9.48], [-3.103, 1.795, -7.836], [-6.215, 1.796, -7.837], [-10.871, 4.48, -7.826], [-0.022, 1.787, -7.786], [-9.296, 1.788, -7.786], [-1.545, 4.47, -7.768], [-7.773, 4.471, -7.768], [-4.659, 4.506, -7.66], [-10.871, 2.689, -7.192], [-4.659, 2.678, -7.18], [-9.326, 5.368, -7.169], [-12.417, 5.368, -7.168], [-7.75, 2.684, -7.159], [-1.569, 2.683, -7.159], [-6.232, 0.019, -7.147], [-3.087, 0.019, -7.146], [-9.324, -0.003, -5.286], [-10.871, 2.688, -5.3], [-6.224, 5.387, -5.269], [-7.762, 2.688, -5.278], [-3.094, 5.387, -5.269], [-4.659, 2.679, -5.288], [0.006, -0.003, -5.286], [-1.557, 2.688, -5.279], [-10.871, 4.478, -4.673], [0.0, 1.792, -4.676], [-7.769, 4.483, -4.67], [-9.319, 1.792, -4.676], [-4.659, 4.483, -4.685], [-6.21, 1.794, -4.664], [-1.549, 4.483, -4.67], [-3.108, 1.794, -4.663], [-10.871, 4.483, -2.781], [0.0, 1.793, -2.781], [-7.765, 4.483, -2.781], [-9.318, 1.793, -2.781], [-4.659, 4.483, -2.781], [-6.212, 1.793, -2.781], [-1.553, 4.483, -2.781], [-3.106, 1.793, -2.781], [-9.318, 0.0, -2.193], [-10.871, 2.69, -2.193], [-6.212, 5.38, -2.193], [-7.765, 2.69, -2.193], [-3.106, 5.38, -2.193], [-4.659, 2.69, -2.193], [0.0, 0.0, -2.193], [-1.553, 2.69, -2.193], [-9.318, 0.0, -0.294], [-10.871, 2.69, -0.294], [-6.212, 5.38, -0.294], [-7.765, 2.69, -0.294], [-3.106, 5.38, -0.294], [-4.659, 2.69, -0.294], [0.0, 0.0, -0.294], [-1.553, 2.69, -0.294], [-10.871, 4.483, 0.294], [0.0, 1.793, 0.294], [-7.765, 4.483, 0.294], [-9.318, 1.793, 0.294], [-4.659, 4.483, 0.294], [-6.212, 1.793, 0.294], [-1.553, 4.483, 0.294], [-3.106, 1.793, 0.294], [-10.871, 4.483, 2.193], [0.0, 1.793, 2.193], [-7.765, 4.483, 2.193], [-9.318, 1.793, 2.193], [-4.659, 4.483, 2.193], [-6.212, 1.793, 2.193], [-1.553, 4.483, 2.193], [-3.106, 1.793, 2.193], [-9.318, 0.0, 2.781], [-10.871, 2.69, 2.781], [-6.212, 5.38, 2.781], [-7.765, 2.69, 2.781], [-3.106, 5.38, 2.781], [-4.659, 2.69, 2.781], [0.0, 0.0, 2.781], [-1.553, 2.69, 2.781], [-9.302, -0.004, 4.715], [-10.876, 2.684, 4.685], [-6.216, 5.371, 4.724], [-7.767, 2.705, 4.743], [-3.118, 5.383, 4.676], [-4.659, 2.691, 4.694], [0.008, 0.003, 4.682], [-1.556, 2.688, 4.659], [-10.871, 4.473, 5.245], [-0.019, 1.8, 5.252], [-7.762, 4.499, 5.325], [-9.336, 1.793, 5.26], [-4.647, 4.478, 5.263], [-6.201, 1.791, 5.258], [-1.558, 4.478, 5.207], [-3.094, 1.796, 5.242], [-1.566, 4.482, 7.078], [-3.076, 1.797, 7.14], [-10.889, 4.458, 7.15], [-6.177, 1.778, 7.181], [-0.054, 1.803, 7.155], [-9.369, 1.786, 7.187], [-4.603, 4.467, 7.206], [-7.755, 4.521, 7.385], [-0.029, -0.007, 7.646], [-7.771, 2.603, 7.731], [-3.052, 0.026, 7.692], [-4.6, 2.664, 7.764], [-10.952, 2.68, 7.765], [-9.455, 0.025, 7.795], [-1.578, 2.737, 7.78], [-6.064, 0.026, 7.818], [-0.084, 5.165, 9.48], [-4.556, 2.305, 9.595], [-7.764, 4.455, 9.617], [-11.044, 2.414, 9.634], [-1.746, 3.205, 9.634], [-9.416, 0.06, 9.784], [-6.061, 0.001, 9.807], [-1.749, 5.021, 10.038], [-9.279, 1.991, 10.227], [-6.322, 1.958, 10.242], [-12.347, 3.315, 10.708], [-3.958, 0.56, 10.777], [-3.373, 3.188, 10.803], [-11.682, 0.669, 10.929], [-7.792, 3.302, 11.19], [-1.602, 1.589, 11.785], [-9.276, 4.725, 11.868], [-6.306, 4.688, 11.882], [-5.281, 1.955, 12.567], [-10.308, 2.106, 12.577], [-1.611, 4.616, 12.871], [-7.796, 2.116, 12.866], [-4.073, 4.622, 13.134], [-11.555, 4.558, 13.122], [-3.078, 1.943, 13.807], [-0.102, 1.968, 13.804], [-7.803, 4.823, 13.954], [-9.837, 3.377, 14.728], [-5.685, 0.649, 14.759], [-5.769, 3.358, 14.702], [-9.937, 0.663, 14.71], [-7.809, 1.963, 15.554], [-0.055, 4.698, 15.557], [-3.135, 4.692, 15.558], [-4.056, 2.06, 16.187], [-11.555, 2.049, 16.184], [-7.805, 4.703, 16.547], [-1.593, 2.01, 16.544], [-5.354, 4.655, 16.966], [-10.259, 4.698, 16.961], [-9.324, 2.018, 17.6], [-6.292, 1.993, 17.602], [-1.595, 4.653, 17.59], [-3.716, 3.347, 18.484], [-11.947, 0.668, 18.398], [-11.896, 3.355, 18.474], [-3.67, 0.66, 18.392], [-1.594, 2.036, 19.093], [-6.337, 4.668, 19.32], [-9.275, 4.691, 19.316]]}, "structure_relaxed_in_r2scan": {"lattice_angstrom": [[0.0, 5.38, 0.0], [-12.424, 0.0, 0.0], [3.058, 0.552, 34.726]], "species": ["Si", "Si", "Ti", "Ti", "Si", "Si", "Ti", "Ti", "Si", "N", "N", "Ti", "Ti", "Ti", "Ti", "Si", "Ti", "Ti", "N", "N", "N", "N", "N", "N", "N", "N", "Al", "Al", "Al", "Al", "Al", "Al", "Al", "Al", "N", "N", "N", "N", "N", "N", "N", "N", "Al", "Al", "Al", "Al", "Al", "Al", "Al", "Al", "N", "N", "N", "N", "N", "N", "N", "N", "Al", "Al", "Al", "Al", "Al", "Al", "Al", "Al", "N", "N", "N", "N", "N", "N", "N", "N", "Al", "Al", "Al", "Al", "Al", "Al", "Al", "Al", "N", "N", "N", "N", "N", "N", "N", "N", "Al", "Al", "Al", "Al", "Al", "Al", "Al", "Al", "N", "N", "N", "N", "N", "N", "N", "N", "Al", "Al", "Al", "Al", "Al", "Al", "Al", "Al", "N", "N", "N", "N", "N", "N", "N", "N", "Al", "Al", "Al", "Al", "Al", "Al", "Al", "Al", "N", "N", "N", "N", "N", "N", "N", "N", "Al", "Al", "Al", "Al", "Al", "Al", "Al", "Al", "N", "N", "Ti", "N", "N", "N", "N", "Si", "Ti", "Ti", "Ti", "Ti", "Ti", "Ti", "N", "Si", "Ti", "Ti", "Si", "Si", "Ti", "Ti", "Si", "Si", "Ti", "Ti", "Si", "Ti", "Ti", "Ti", "Ti", "Si", "Ti", "Ti", "Si", "Si", "Ti", "Ti", "Si", "Si", "Ti", "Ti", "Si", "Ti", "Ti", "Ti", "Ti", "Si", "Ti", "Ti"], "cartesian_positions_angstrom": [[-8.413, 1.31, -14.696], [-0.906, 1.326, -14.696], [-4.658, 4.127, -14.46], [-10.872, 1.217, -14.233], [-7.216, 4.329, -14.042], [-2.1, 4.319, -14.043], [-6.021, 1.405, -13.465], [-3.296, 1.406, -13.467], [-10.872, 4.003, -13.287], [-4.658, 2.768, -12.862], [-4.657, 5.416, -12.721], [-8.452, 2.781, -12.399], [-0.863, 2.784, -12.391], [-8.925, 0.124, -12.313], [-0.394, 0.126, -12.315], [-10.87, 2.136, -11.867], [-3.4, 4.061, -11.855], [-5.916, 4.058, -11.856], [-1.562, 2.722, -10.386], [-7.755, 2.723, -10.388], [-9.291, 5.366, -10.276], [-0.027, 5.366, -10.277], [-3.114, 5.33, -10.149], [-6.204, 5.33, -10.149], [-4.659, 2.847, -10.2], [-10.871, 2.619, -10.136], [-3.136, 1.789, -9.766], [-6.182, 1.789, -9.766], [-10.871, 4.493, -9.731], [-0.071, 1.764, -9.654], [-9.246, 1.765, -9.655], [-7.767, 4.478, -9.63], [-1.551, 4.479, -9.63], [-4.659, 4.547, -9.452], [-3.1, 1.804, -7.802], [-6.218, 1.804, -7.802], [-10.871, 4.48, -7.804], [-0.021, 1.785, -7.764], [-9.296, 1.785, -7.765], [-1.538, 4.469, -7.738], [-7.78, 4.469, -7.739], [-4.659, 4.506, -7.614], [-10.871, 2.687, -7.203], [-4.659, 2.678, -7.181], [-9.328, 5.368, -7.174], [-12.414, 5.368, -7.174], [-7.75, 2.684, -7.161], [-1.567, 2.684, -7.16], [-6.236, 0.024, -7.158], [-3.082, 0.024, -7.158], [-9.325, -0.002, -5.273], [-10.871, 2.689, -5.29], [-6.227, 5.389, -5.257], [-7.764, 2.688, -5.264], [-3.091, 5.389, -5.257], [-4.659, 2.678, -5.269], [0.008, -0.002, -5.273], [-1.553, 2.688, -5.263], [-10.871, 4.478, -4.683], [0.002, 1.792, -4.686], [-7.769, 4.484, -4.681], [-9.32, 1.792, -4.686], [-4.659, 4.484, -4.702], [-6.211, 1.795, -4.673], [-1.549, 4.484, -4.681], [-3.107, 1.795, -4.673], [-10.871, 4.483, -2.781], [0.0, 1.793, -2.781], [-7.765, 4.483, -2.781], [-9.318, 1.793, -2.781], [-4.659, 4.483, -2.781], [-6.212, 1.793, -2.781], [-1.553, 4.483, -2.781], [-3.106, 1.793, -2.781], [-9.318, 0.0, -2.193], [-10.871, 2.69, -2.193], [-6.212, 5.38, -2.193], [-7.765, 2.69, -2.193], [-3.106, 5.38, -2.193], [-4.659, 2.69, -2.193], [0.0, 0.0, -2.193], [-1.553, 2.69, -2.193], [-9.318, 0.0, -0.294], [-10.871, 2.69, -0.294], [-6.212, 5.38, -0.294], [-7.765, 2.69, -0.294], [-3.106, 5.38, -0.294], [-4.659, 2.69, -0.294], [0.0, 0.0, -0.294], [-1.553, 2.69, -0.294], [-10.871, 4.483, 0.294], [0.0, 1.793, 0.294], [-7.765, 4.483, 0.294], [-9.318, 1.793, 0.294], [-4.659, 4.483, 0.294], [-6.212, 1.793, 0.294], [-1.553, 4.483, 0.294], [-3.106, 1.793, 0.294], [-10.871, 4.483, 2.193], [0.0, 1.793, 2.193], [-7.765, 4.483, 2.193], [-9.318, 1.793, 2.193], [-4.659, 4.483, 2.193], [-6.212, 1.793, 2.193], [-1.553, 4.483, 2.193], [-3.106, 1.793, 2.193], [-9.318, 0.0, 2.781], [-10.871, 2.69, 2.781], [-6.212, 5.38, 2.781], [-7.765, 2.69, 2.781], [-3.106, 5.38, 2.781], [-4.659, 2.69, 2.781], [0.0, 0.0, 2.781], [-1.553, 2.69, 2.781], [-9.305, -0.008, 4.694], [-10.883, 2.685, 4.676], [-6.212, 5.368, 4.7], [-7.766, 2.703, 4.715], [-3.109, 5.386, 4.672], [-4.653, 2.692, 4.681], [0.003, 0.004, 4.676], [-1.556, 2.691, 4.659], [-10.875, 4.477, 5.258], [-0.025, 1.798, 5.278], [-7.759, 4.498, 5.325], [-9.337, 1.792, 5.254], [-4.641, 4.481, 5.277], [-6.197, 1.788, 5.254], [-1.557, 4.477, 5.244], [-3.09, 1.797, 5.269], [-1.558, 4.474, 7.111], [-3.079, 1.801, 7.16], [-10.882, 4.467, 7.146], [-6.179, 1.777, 7.144], [-0.057, 1.794, 7.176], [-9.366, 1.79, 7.145], [-4.604, 4.474, 7.192], [-7.752, 4.514, 7.327], [-0.016, -0.016, 7.71], [-7.768, 2.605, 7.693], [-3.053, 0.028, 7.752], [-4.618, 2.673, 7.77], [-10.939, 2.683, 7.765], [-9.436, 0.04, 7.797], [-1.579, 2.73, 7.857], [-6.068, 0.035, 7.823], [-0.095, 5.13, 9.531], [-4.627, 2.398, 9.596], [-7.753, 4.431, 9.638], [-11.017, 2.469, 9.613], [-1.754, 3.161, 9.725], [-9.357, 0.096, 9.727], [-6.079, 0.014, 9.768], [-1.775, 4.97, 10.05], [-9.333, 1.981, 10.315], [-6.319, 1.948, 10.313], [-12.284, 3.304, 10.762], [-3.933, 0.537, 10.868], [-3.452, 3.167, 10.872], [-11.681, 0.644, 10.998], [-7.806, 3.318, 11.198], [-1.61, 1.55, 11.771], [-9.291, 4.716, 11.893], [-6.293, 4.681, 11.916], [-5.308, 2.015, 12.588], [-10.331, 2.172, 12.605], [-1.618, 4.581, 12.891], [-7.812, 2.157, 12.919], [-4.073, 4.559, 13.192], [-11.566, 4.491, 13.182], [-3.08, 1.913, 13.82], [-0.13, 1.901, 13.82], [-7.813, 4.873, 13.974], [-9.812, 3.368, 14.773], [-5.657, 0.639, 14.77], [-5.814, 3.348, 14.751], [-9.985, 0.654, 14.7], [-7.82, 1.87, 15.586], [-0.052, 4.707, 15.607], [-3.154, 4.714, 15.607], [-4.05, 2.077, 16.208], [-11.576, 2.038, 16.202], [-7.812, 4.639, 16.566], [-1.601, 1.989, 16.597], [-5.377, 4.643, 17.009], [-10.249, 4.711, 17.0], [-9.352, 2.024, 17.612], [-6.281, 1.989, 17.612], [-1.602, 4.614, 17.612], [-3.74, 3.342, 18.53], [-11.967, 0.659, 18.434], [-11.882, 3.348, 18.509], [-3.668, 0.654, 18.421], [-1.602, 2.06, 19.132], [-6.318, 4.646, 19.371], [-9.308, 4.662, 19.364]]}}], "notes_on_the_results": {"known_limit": "This design's search didn't favour stoichiometric faces.", "notes": ["in cell 1 one or more of the contact's atoms have at least four N neighbours, as in their nitride, which the mixed layer's thickness can miss; the barrier is that of this reacted interface", "in cell 1 the two interfaces together hold much more N than the semiconductor's formula gives, as the search could add and remove atoms; a real contact with less N to draw on could have another barrier", "the chemical potentials given are in the middle of the range that the two crystals allow; the search could add or remove atoms at those, as if from a reservoir, and the interface energy includes what that gained; had the two crystals been their only source, with pure elements left over, the same cells would give about 3.4 J/m², or less if those elements reacted in turn", "in its cell the two crystals have mixed, so the interface isn't abrupt: the barrier there is that of the mixed layer found, and not of the contact's own crystal and face, and the interface energy includes the heat of that reaction, as far as this thin cell and short search let it go"]}, "run_times": ["structure search with the learned potential PET-MAD (196 atoms): 1,023 s on 16 vCPUs (Intel Xeon).", "r²SCAN relaxation in our DFT code (196 atoms): 478 s on 16 vCPUs (AMD EPYC).", "r²SCAN single point in our DFT code (196 atoms): 404 s on 16 vCPUs (AMD EPYC)."]}